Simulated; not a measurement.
{"formula": "AgIn2Ga2", "space_group": "Ibam", "property": "optical response and colour of a metal", "method": {"name": "r²SCAN", "program": "dft", "known_error": "In our tests on 21 metals, its reflectance near 633 nm missed the measured one by 4 percentage points in the median, but by 19 to 28 in copper, TiN and AuAl₂, and in an earlier test by 38 in VN."}, "notes": ["The spectrum is that of independent particles, without local fields or spin–orbit coupling. The free electrons' damping isn't calculated, but taken as 0.1 eV. The transitions between bands are smeared by 0.1 eV, and their lifetimes, which would smooth peaks and dips, are left out.", "A reflectance is a flat surface's at normal incidence, and the colour is that of its mirror reflection in daylight. They and ε are means over polarisations. The film is free-standing and has that mean ε, and the sunlight is AM1.5G. The sphere is far smaller than the wavelength, and a value for a range is a mean over photon energy.", "r²SCAN puts the filled d bands of Ag too high, so any transitions from them begin too low, in a true metal by some tenths of an eV.", "The lowest plasmon is taken as the first energy at which ε₁ rises through zero with an ε₂ under 2, or under 5 if that zero is sharp. The strongest peak of energy loss can lie far higher. Over 8 eV ε₁ often grazes zero, so the plasmon can be many eV wide, and another zero could have counted. Its energy hasn't been tested against measurement."], "values": {"unscreened_plasma_energy_of_free_electrons_eV": 6.62, "least_unscreened_plasma_energy_over_polarisations_eV": 5.56, "polarisation_of_plasmon_and_onset": "along c", "lowest_plasmon_eV": 12.0, "interband_onset_eV": null, "reflectance_percent": {"450 nm": 80, "550 nm": 81, "633 nm": 82, "650 nm": 82}, "permittivity_at_633_nm": {"ε1": -29, "ε2": 24}, "interband_ε2": {"0.5 eV": 121, "0.75 eV": 81, "1 eV": 58, "1.25 eV": 45, "1.5 eV": 36, "2 eV": 22, "3 eV": 7.1, "5 eV": 2.9}, "plasmonic_quality_−ε1/ε2_at_633_nm": 1.2, "colour_CIELAB": {"L*": 92, "a*": 0, "b*": 1, "C*": 1}, "sunlight_absorbed_by_an_opaque_piece_percent": 18, "daylight_through_a_10_nm_film_percent": 16, "width_of_hyperbolic_range_eV": 0.0, "absorption_of_a_small_sphere_in_water_um2_per_um3": {"400 to 700 nm": 7.8, "700 to 1350 nm": 1.9}, "mean_interband_ε2_from_800_to_2500_nm": 63}, "structure": {"cell": {"a": 6.537, "b": 11.583, "c": 5.837}, "sites": [["Ag", "4a", 0, 0, 0.25], ["In", "8j", 0.1779, 0.3729, 0], ["Ga", "8j", 0.2542, 0.1366, 0]], "relaxed_in": "r²SCAN", "starting_structure": "a calculated one from the Alexandria database"}, "ground_state": {"method": "r²SCAN", "program": "dft", "energy_above_hull_meV_per_atom": 86, "magnetic_order": "none"}, "notes_on_the_results": {"notes": ["The free electrons' plasma energy is 6.62 eV (5.6 along a, 6.6 along b and 7.6 along c). The plasmon is given for light polarised along c, where the crystal conducts best. With the transitions between bands, the lowest plasmon lies at 12.00 eV, where that polarisation's ε₁ rises through zero and ε₂, with the free electrons' part, is 0.51.", "For light polarised along c, the ε₂ of the transitions between bands is already over 1 at 0.3 eV, the lowest energy that is looked at, so no onset is given. A clear window, in which it stays under 1 just above the plasmon, is looked for only where the plasmon lies under 5 eV.", "At 633 nm, by axis, ε is −24 + 39i along a, −30 + 16i along b and −31 + 16i along c. Depending on the polarisation, it reflects 75% along a, 85% along b and 86% along c, a contrast of 10 points by the unrounded values.", "The absorption of a small sphere of it in water has no strong, clear peak between 0.5 and 5 eV, but rises to 162 μm² per μm³ by 5 eV. The sphere's plasmon needs ε₁ near −3.5 and a small ε₂."]}, "run_times": {"this_property": ["r²SCAN single point with independent-particle optics (10 atoms, 256 k-points, 137 bands, k·p interpolation between the k-points): 3.4 min on 4 vCPUs (AMD EPYC)."]}}